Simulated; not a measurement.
{"formula": "Y3Au3Sb4", "space_group": "I-43d", "property": "point defect", "of": {"defect": "Ho on Y's site"}, "method": {"name": "r²SCAN supercell at one k-point, searched from several starting structures in PBEsol, corrected for its size, and set against HSE06's band edges, with the 4f electrons of Ho held in the core, as many as Ho³⁺ has", "program": "VASP 6.6.1, with our DFT code for the band edges and the permittivity, and pydefect 0.10.1 for the correction", "known_error": "This sort of defect wasn't checked systematically, but donors' levels deeper than 0.1 eV were 0.4 eV from measured ones on average, and anion vacancies' 0.6 eV; any level at which the 4f shell of Ho gains or loses an electron is missing, and so is any charge that needs one; formation energies were 0.5 eV off for Schottky and Frenkel pairs, nearly all in halides, and a like calculation of neutral oxygen vacancies was 0.8 eV off."}, "notes": ["The 4f electrons of Ho are held in the core, so any band edge, level or trapping that they would bring is left out.", "An electron that might trap itself beside it wasn't sought. Only the nearest neighbours are listed, so longer bonds may be left out."], "caution": "The crystal's structure or ground state is in some doubt; see the notes after the results.", "values": {"host_band_gap_eV": 0.97, "stable_charges": [0], "transition_levels": [], "formation_energy_with_fermi_level_at_valence_band_top_eV": {"0": 0.07}, "formation_energy_with_fermi_level_in_mid_gap_eV": 0.07, "growth_for_these_energies": {"favours_the_defect": "most", "chemical_potentials_from_elements_at_0_K_eV": {"Ho": -2.5, "Y": -2.54}, "in_equilibrium_with": ["solid Ho₃Au₃Sb₄ from the Materials Project"]}}, "structure": {"cell": {"a": 9.908}, "sites": [["Y", "12a", 0.375, 0, 0.25], ["Au", "12b", 0.875, 0, 0.25], ["Sb", "16c", 0.0867, 0.0867, 0.0867]], "relaxed_in": "r²SCAN", "starting_structure": "a measured one from the Crystallography Open Database"}, "ground_state": {"method": "r²SCAN", "program": "our DFT code", "energy_above_hull_meV_per_atom": 0, "magnetic_order": "none"}, "notes_on_the_results": {"notes": ["Charges from +2 to −2 were calculated, in a supercell of 60 atoms whose images lie 9.9 Å apart. There, at one mean-value k-point, away from Γ, VASP relaxed 15 defect structures with PBEsol, and then, with r²SCAN, the best at each charge that the defect held. A relaxation stops, often at its first step in the second functional, once it is predicted to gain under 4 meV more in the first or 8 meV in the second, and that gain is counted. One that runs out of steps may have up to 50 meV left. The size correction (after Kumagai and Oba) uses a static permittivity of 31.", "Aligned by the mean electrostatic potential, HSE06's valence-band top lies 0.16 eV below r²SCAN's, and its conduction-band bottom 0.02 eV above r²SCAN's, whose gap is 0.79 eV with the supercell's settings. These values leave out spin–orbit coupling, which narrows the ground state's gap by 0.07 eV. Unless it is said below, a deep level stays put while those edges move, so its depth changes by that edge's shift.", "The defect is neutral at every Fermi level, with no level in the gap.", "At a charge of 0, it has 4 Au at 3.02 Å and 8 Sb at 3.36 to 3.48 Å, where Y had 4 Au at 3.03 Å and 8 Sb at 3.39 to 3.47 Å.", "The remaining notes are on the crystal's structure and ground state.", "Without spin–orbit coupling, a narrow gap in r²SCAN of a compound of Sb, Te, Hg or Tl can be too wide as well as too narrow."]}, "run_times": {"this_property": ["Our DFT code, r²SCAN single point (20 atoms, 3×3×3 k-mesh): 10 s on 4 vCPUs (AMD EPYC).", "Our DFT code, HSE06 single point with band energies (20 atoms, 32 k-points, bands at 1 k-point): 2.7 min on 16 vCPUs (AMD EPYC).", "Our DFT code, r²SCAN single point with band energies (20 atoms, 32 k-points, bands at 4 k-points): 15 s on 4 vCPUs (AMD EPYC).", "Our DFT code, r²SCAN DFPT Γ-point phonons, permittivity and Born charges with their ground state (20 atoms, 4×4×4 k-mesh, further k-points of its own for the field's response): 4.9 min on 16 vCPUs (AMD EPYC).", "pydefect, finite-size charge corrections, 12 runs: 2 to 4 s each on 4 vCPUs (AMD EPYC), summing to 35 s.", "Its runs, timed or not, include those on the perfect crystal, and any on an element, but not those behind its hull of competing phases."]}}